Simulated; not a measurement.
{"material": "amorphous La₀.₇Mg₀.₃O₁.₃₅ on 4H-SiC", "family": "amorphous insulators on GaN and silicon carbide", "design": {"channel": "4H-SiC", "host": "La", "guest": "Mg", "share": 0.3, "nitrogen": 0}, "what": "one cell of amorphous La₀.₇Mg₀.₃O₁.₃₅", "formula": "La30Mg13O58", "method": "Quenched from the melt with the learned potential PET-MAD, which also gave the vibrations, and relaxed with its cell in r²SCAN (our DFT code). The gap with vibrations is from one snapshot, so its difference from the gap at rest is noisy. A gap is at Γ. It passes over one filled level for every 20 anions, and up to as many empty ones that are spread over fewer than ten atoms. The optical permittivity is from r²SCAN in VASP.", "check_against_measurements": {"summary": "Barriers for holes were compared with 18 photoemission values from three groups, mostly of simple oxides on GaN. A change of insulator within one group's values was 0.63 eV off, against 1.03 eV for predicting no change, but among the metal oxides alone it was hardly better than predicting no change. Barriers for electrons failed the same check (1.6 eV off, no better than no change), and oxynitrides, the interface's own dipole and the other properties are unchecked.", "properties": {"barrier for holes": {"bar": "missed, with an error in a change of 0.63 eV, where 0.5 was allowed and predicting no change gives 1.03", "least_change_taken_as_resolved": "0.65 eV"}}, "failed": {"barrier for electrons": "an error in a change of 1.63 eV, against a bar of 0.50 and 1.60 for predicting no change"}}, "known_limit": "Against 12 measured cases on GaN and SiC, ten of this method's conduction edges were within about 0.8 eV, as often high as low. MgO's was about 3 eV too low, and that of an oxide of Al and Ti 1.5 eV too high. So a change in the barrier for electrons between insulators was no better than predicting none.", "caveats": ["By our own rule, a cell is partly crystallised if its cations' strongest Bragg peak is over half a perfect crystal's. Glassy ones have 0.15 to 0.4 of it, and some lie between.", "The hybrid's gaps of these glasses can miss those of real films by about 2 eV either way. Silica's is 9.9 eV against a measured 8.9 (Afanas'ev and Stesmans, 2000), and MgO's barriers on GaN are 2.3 eV for holes and 0.1 for electrons, against a measured 1.2 and 2.8 (Supardan and colleagues, 2019)."], "quench_ps": 13.8, "partly_crystallised": false, "density_g_cm3": 5.367, "optical_permittivity_zz": 3.853, "gap_ev": {"r2scan": 3.357, "hse06": 4.308, "dielectric_dependent_pbe0": 5.122, "dielectric_dependent_pbe0_with_vibrations": 5.119}, "cations": {"La": {"anions_around": 6.467, "median_bond_angstrom": 2.464}, "Mg": {"anions_around": 4.231, "median_bond_angstrom": 1.985}}, "largest_force_left_ev_angstrom": 0.02, "structure_from_learned_potential": {"lattice_angstrom": [[11.878, 0.0, 0.0], [0.0, 11.878, 0.0], [0.0, 0.0, 11.878]], "sites_fractional": [["O", 0.5867, 0.3106, 0.5847], ["O", 0.1496, 0.006, 0.6162], ["Mg", 0.6821, 0.4175, 0.6686], ["O", 0.9013, 0.2941, 0.4667], ["La", 0.8097, 0.4304, 0.3525], ["La", 0.3389, 0.7078, 0.0327], ["O", 0.9751, 0.2269, 0.2397], ["La", 0.1111, 0.378, 0.3409], ["O", 0.1726, 0.7532, 0.8902], ["O", 0.2191, 0.6446, 0.2087], ["La", 0.5948, 0.8978, 0.0765], ["O", 0.3259, 0.2431, 0.9935], ["Mg", 0.4911, 0.1853, 0.6102], ["Mg", 0.4369, 0.7236, 0.5622], ["O", 0.4227, 0.5892, 0.8789], ["La", 0.5784, 0.7076, 0.3069], ["La", 0.6342, 0.9075, 0.5407], ["La", 0.0005, 0.6748, 0.3686], ["O", 0.6247, 0.4447, 0.8177], ["La", 0.7573, 0.1947, 0.5804], ["O", 0.4835, 0.1049, 0.1416], ["Mg", 0.1842, 0.8013, 0.2454], ["Mg", 0.9222, 0.1579, 0.3761], ["La", 0.9636, 0.7074, 0.8016], ["O", 0.7112, 0.8012, 0.9443], ["O", 0.532, 0.3582, 0.0602], ["O", 0.1235, 0.0795, 0.0551], ["O", 0.3135, 0.4134, 0.3454], ["O", 0.6011, 0.7174, 0.5284], ["O", 0.4551, 0.8734, 0.6428], ["Mg", 0.9015, 0.2906, 0.1061], ["O", 0.2814, 0.0263, 0.8295], ["O", 0.7431, 0.782, 0.1921], ["La", 0.2303, 0.865, 0.735], ["O", 0.755, 0.335, 0.1674], ["O", 0.0107, 0.0236, 0.4077], ["O", 0.9165, 0.5445, 0.4908], ["O", 0.5007, 0.7273, 0.1336], ["O", 0.1674, 0.2977, 0.5195], ["O", 0.6285, 0.039, 0.9241], ["Mg", 0.1201, 0.1751, 0.186], ["La", 0.9597, 0.9381, 0.5824], ["La", 0.5152, 0.4418, 0.44], ["La", 0.0126, 0.3983, 0.6182], ["O", 0.8575, 0.8057, 0.4411], ["O", 0.4821, 0.2638, 0.3549], ["O", 0.6944, 0.4893, 0.5184], ["La", 0.7868, 0.9571, 0.8325], ["O", 0.6245, 0.5076, 0.2866], ["La", 0.583, 0.0991, 0.3096], ["La", 0.1498, 0.3212, 0.9475], ["O", 0.3543, 0.1382, 0.5325], ["O", 0.2441, 0.8726, 0.113], ["O", 0.017, 0.8204, 0.2118], ["O", 0.2714, 0.374, 0.7829], ["O", 0.9707, 0.9036, 0.8525], ["O", 0.8299, 0.3388, 0.7117], ["O", 0.9685, 0.5114, 0.2622], ["La", 0.3188, 0.0417, 0.0281], ["La", 0.3742, 0.3046, 0.1757], ["O", 0.2981, 0.6912, 0.6439], ["O", 0.9451, 0.6888, 0.9979], ["O", 0.0592, 0.2593, 0.7697], ["La", 0.4819, 0.0026, 0.7925], ["O", 0.8366, 0.2309, 0.95], ["O", 0.977, 0.4074, 0.0156], ["Mg", 0.2847, 0.5784, 0.3471], ["O", 0.1701, 0.3372, 0.1558], ["La", 0.0635, 0.8883, 0.0235], ["Mg", 0.3165, 0.2564, 0.4248], ["O", 0.0634, 0.7723, 0.6339], ["Mg", 0.9092, 0.2095, 0.8015], ["O", 0.1489, 0.5709, 0.4439], ["O", 0.5785, 0.9087, 0.349], ["Mg", 0.7922, 0.7034, 0.0562], ["La", 0.6615, 0.1933, 0.0426], ["O", 0.436, 0.8796, 0.9528], ["O", 0.435, 0.1947, 0.7619], ["La", 0.234, 0.1862, 0.6944], ["O", 0.6089, 0.0716, 0.6396], ["La", 0.4489, 0.3594, 0.8706], ["O", 0.2135, 0.5116, 0.9789], ["O", 0.4215, 0.6316, 0.4176], ["O", 0.7874, 0.6044, 0.7662], ["O", 0.7869, 0.8496, 0.6707], ["O", 0.2384, 0.1687, 0.3027], ["La", 0.7806, 0.6579, 0.5753], ["La", 0.2383, 0.5644, 0.7907], ["La", 0.0683, 0.5649, 0.0912], ["La", 0.2082, 0.0158, 0.4324], ["O", 0.7145, 0.5607, 0.018], ["La", 0.8327, 0.4474, 0.8894], ["Mg", 0.6459, 0.4563, 0.1287], ["O", 0.8671, 0.0871, 0.6999], ["O", 0.034, 0.5248, 0.7714], ["O", 0.1851, 0.8161, 0.4084], ["Mg", 0.1814, 0.7048, 0.5338], ["La", 0.6083, 0.639, 0.8677], ["O", 0.7717, 0.0773, 0.4178], ["La", 0.846, 0.9216, 0.2801], ["O", 0.717, 0.0455, 0.1682]]}, "structure_after_r2scan": {"lattice_angstrom": [[12.162, 0.047, 0.002], [0.047, 11.736, -0.154], [0.002, -0.154, 11.731]], "sites_fractional": [["O", 0.5414, 0.3593, 0.6387], ["O", 0.1365, 0.0094, 0.6156], ["Mg", 0.6832, 0.4301, 0.6997], ["O", 0.9031, 0.2936, 0.4709], ["La", 0.822, 0.4257, 0.3434], ["La", 0.3376, 0.7086, 0.03], ["O", 0.9782, 0.2307, 0.2392], ["La", 0.1177, 0.3937, 0.343], ["O", 0.167, 0.752, 0.9058], ["O", 0.2329, 0.6436, 0.1966], ["La", 0.595, 0.8998, 0.0749], ["O", 0.3332, 0.2431, 0.9884], ["Mg", 0.4797, 0.2047, 0.589], ["Mg", 0.4431, 0.7299, 0.5632], ["O", 0.4218, 0.5838, 0.8719], ["La", 0.5806, 0.7053, 0.3], ["La", 0.6543, 0.9047, 0.546], ["La", 0.9988, 0.6855, 0.3765], ["O", 0.6322, 0.4318, 0.859], ["La", 0.7486, 0.2169, 0.5741], ["O", 0.4837, 0.1079, 0.1508], ["Mg", 0.1822, 0.7962, 0.2402], ["Mg", 0.927, 0.1595, 0.3752], ["La", 0.9473, 0.7043, 0.793], ["O", 0.7235, 0.8071, 0.9505], ["O", 0.5302, 0.357, 0.0752], ["O", 0.1276, 0.0913, 0.0496], ["O", 0.3202, 0.4146, 0.347], ["O", 0.6058, 0.6955, 0.5165], ["O", 0.4986, 0.865, 0.6461], ["Mg", 0.9058, 0.2665, 0.0945], ["O", 0.2775, 0.0219, 0.8295], ["O", 0.7412, 0.7822, 0.1973], ["La", 0.1932, 0.8686, 0.7465], ["O", 0.7652, 0.3393, 0.1427], ["O", 0.0047, 0.0178, 0.4], ["O", 0.9161, 0.5461, 0.483], ["O", 0.5089, 0.7174, 0.1146], ["O", 0.1612, 0.2999, 0.5146], ["O", 0.6235, 0.0382, 0.913], ["Mg", 0.1242, 0.1859, 0.1859], ["La", 0.9531, 0.9418, 0.5827], ["La", 0.5243, 0.4553, 0.4612], ["La", 0.0077, 0.3887, 0.6245], ["O", 0.845, 0.8115, 0.4449], ["O", 0.488, 0.2628, 0.4072], ["O", 0.7113, 0.4458, 0.5262], ["La", 0.796, 0.9667, 0.848], ["O", 0.6389, 0.5072, 0.2978], ["La", 0.5813, 0.0981, 0.3287], ["La", 0.1562, 0.3157, 0.9444], ["O", 0.3368, 0.1345, 0.531], ["O", 0.2429, 0.8809, 0.1177], ["O", 0.0186, 0.8026, 0.1955], ["O", 0.2712, 0.3724, 0.7732], ["O", 0.9855, 0.9024, 0.8445], ["O", 0.8267, 0.3369, 0.7291], ["O", 0.9752, 0.5218, 0.2588], ["La", 0.3238, 0.0438, 0.0339], ["La", 0.3761, 0.3055, 0.176], ["O", 0.2985, 0.7172, 0.6457], ["O", 0.9248, 0.6446, 0.9787], ["O", 0.0546, 0.2526, 0.7674], ["La", 0.4737, 0.9978, 0.787], ["O", 0.8413, 0.1803, 0.9531], ["O", 0.9824, 0.388, 0.0107], ["Mg", 0.293, 0.5819, 0.3398], ["O", 0.1756, 0.3453, 0.1551], ["La", 0.0704, 0.9015, 0.0264], ["Mg", 0.3128, 0.2611, 0.4278], ["O", 0.0543, 0.7688, 0.6181], ["Mg", 0.9061, 0.2054, 0.8011], ["O", 0.1555, 0.5794, 0.4333], ["O", 0.5921, 0.9056, 0.3539], ["Mg", 0.7967, 0.7043, 0.0624], ["La", 0.6573, 0.1936, 0.0436], ["O", 0.4349, 0.8856, 0.9572], ["O", 0.4335, 0.183, 0.7502], ["La", 0.2329, 0.1809, 0.6937], ["O", 0.5977, 0.0924, 0.5675], ["La", 0.4523, 0.3554, 0.8548], ["O", 0.2099, 0.5105, 0.9682], ["O", 0.4209, 0.6406, 0.4158], ["O", 0.7646, 0.5854, 0.7604], ["O", 0.7988, 0.8375, 0.6865], ["O", 0.245, 0.1684, 0.2954], ["La", 0.7755, 0.6447, 0.5724], ["La", 0.2382, 0.5642, 0.7824], ["La", 0.0701, 0.5649, 0.0857], ["La", 0.1982, 0.0209, 0.427], ["O", 0.71, 0.5677, 0.0372], ["La", 0.8282, 0.4522, 0.9161], ["Mg", 0.6449, 0.4556, 0.1355], ["O", 0.8458, 0.0875, 0.6908], ["O", 0.0419, 0.5367, 0.754], ["O", 0.1866, 0.8218, 0.4019], ["Mg", 0.1892, 0.7142, 0.5277], ["La", 0.6031, 0.6349, 0.8906], ["O", 0.7766, 0.0917, 0.4068], ["La", 0.8349, 0.9273, 0.2814], ["O", 0.7123, 0.045, 0.1671]]}, "run_times": ["r²SCAN and HSE06 on the channel's crystal in our DFT code (8 atoms): 8 s on 16 vCPUs (Intel Xeon).", "melt, quench and vibrations of the glass with PET-MAD, 6 runs (101 atoms): 1,826 to 1,907 s each on 4 vCPUs (AMD EPYC).", "r²SCAN relaxation of the glass in our DFT code, 6 runs (101 atoms): 114 to 884 s each on 16 vCPUs (AMD EPYC, Intel Xeon).", "levels of the glass in our DFT code, once with HSE06 and twice with dielectric-dependent PBE0, 6 runs (101 atoms): 288 to 979 s each on 16 vCPUs (AMD EPYC, Intel Xeon).", "melt and quench of the insulator on the channel with PET-MAD, 10 runs (274 atoms): 724 to 2,111 s each on 16 vCPUs (AMD EPYC, Intel Xeon).", "r²SCAN relaxation of the stack in our DFT code, 10 runs (370 atoms): 243 to 831 s each on 16 vCPUs (AMD EPYC, Intel Xeon)."]}